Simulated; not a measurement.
{"material": "amorphous SiO₂/largely crystalline HfO₂ with an oxide layer of 75% Mg and 25% Pr", "family": "dipole layers between amorphous silica and largely crystalline hafnia", "design": {"dopant": "Mg", "codopant": "Pr", "share": 25}, "added_cations_1e14_per_cm2": {"Mg": 5.44, "Pr": 1.81}, "method": "Learned potentials made this structure. NEP89 quenched the two films, and PET-MAD relaxed them, and then, with every mass set to 25 u, melted the middle of the stack at 5000 K, held it at 3200 K for 4.5 ps, cooled it to 1400 K in 9 ps and then to 100 K, and relaxed it. r²SCAN in our DFT code at 500 eV (PAW, Γ point, dipole correction) then relaxed it for up to 12 steps, towards 0.12 eV/Å. Atoms tagged 0 stayed where the potentials put them, and those tagged 2 moved as one body. The undoped stacks' and crystalline oxides' values were calculated beforehand in our DFT code, with the same PAW files. A threshold shift is the vacuum step of a blank, which is the same stack with a layer of HfO₂, less this stack's. The learned potential is poor for open 4f shells, so it melted La in place of Pr, and only the DFT relaxation tells the two apart. There Pr is trivalent, with its 4f electrons held in the core, so their levels are left out of the gap.", "check_against_measurements": "This method missed its check: for six elements, differences between mean shifts were 0.32 V off, where 0.25 was allowed and predicting no change gives 0.44. That supports a large change's direction, and not its size. The other quantities are unchecked. No measured shift was compared for Pr.", "limits": "There is no silicon channel, gate metal or fixed charge, and the layer was put at the interface by hand. The potentials have no explicit long-range electrostatics. PET-MAD's energies favour large dipoles more than r²SCAN's do, so it probably exaggerates differences between layers. The slab's free faces can set its gap. The melt's height is fixed by an assumed volume for each oxide, which the added thickness mostly repeats.", "note": "This is one small glass. Its step scatters from glass to glass by 0.6 to 1.2 V, depending on the layer, so only the mean of many is a prediction. A state's shares are as our DFT code divides it among the atoms, and another division would give other shares.", "caution": "Some of these results are doubtful; see the notes after them.", "zero_of_the_shifts": "The blank only adds HfO₂ to HfO₂, which should shift nothing, yet its vacuum step lies 0.26 ± 0.05 V from that of the stack with no layer, for an unknown cause. So the zero of these shifts is unsure by about that much, and those from the blank were mostly more negative than the measured ones.", "threshold_shift_of_all_cells_V": {"mean": -0.412, "standard_error": 0.072, "cells": 128, "mean_from_the_stack_with_no_layer": -0.147}, "r2SCAN": {"vacuum_step_hafnia_less_silica_eV": -1.006, "slab_gap_eV": 3.856, "highest_filled_state_shares": {"Si": 0.0, "O": 0.93, "Hf": 0.05, "Pr": 0.01, "Mg": 0.01}, "lowest_empty_state_shares": {"Si": 0.0, "O": 0.39, "Hf": 0.61, "Pr": 0.0, "Mg": 0.0}, "threshold_shift_V": -0.687, "largest_force_left_eV_per_angstrom": 0.095, "dopants": {"Mg": {"effective_coordination_number": 4.05, "oxygen_bond_angstrom": 2.013, "share_of_its_oxygens_on_Si": 0.52, "share_of_its_oxygens_on_Hf": 0.57}, "Pr": {"effective_coordination_number": 4.98, "oxygen_bond_angstrom": 2.407, "share_of_its_oxygens_on_Si": 0.7, "share_of_its_oxygens_on_Hf": 0.3}}, "Si_O_Si_bridges": 40, "oxygens_on_one_Si": 16, "O_O_bonds": 0}, "structure_from_the_learned_potentials": {"cell_angstrom": [10.5, 10.5, 28.0], "elements": "Si O O O O O Si O O O O O Si Si O Si O O O Si O O O Si O Si Si Si O O Si Si O Si Si Si O O O Si Si O Si O O Si O O O O O Si O Si O O O O Si O Si O Si O O O O O O O O O O O O O O O Hf Hf O O O O O Hf Hf Hf Hf O O O O O O O Hf O Hf Hf O Hf O Hf Hf O O O O O Hf O O O O O O Hf O O O Hf O O Hf Hf O Hf O O Hf O Hf Hf O Hf O O O O O O Hf Hf O O O O O O O Pr Mg Mg Mg O Mg Mg Mg O Pr", "tags": "11011111001111111000010010000111011000100000100000101010101000101110011111122212122121211121221121222221222111211212211212111112221221221112221111111111111111111", "positions_angstrom": [[10.114, 2.416, 11.535], [0.877, 5.941, 12.541], [5.498, 1.942, 7.595], [5.199, 7.806, 11.721], [3.79, 1.721, 12.286], [3.5, 7.785, 9.807], [2.463, 6.705, 9.234], [8.688, 3.188, 11.735], [8.62, 5.064, 6.495], [3.021, 6.167, 7.801], [4.654, 3.283, 14.508], [6.331, 2.512, 12.658], [4.809, 8.57, 10.361], [4.959, 2.062, 13.387], [2.151, 5.506, 10.26], [9.834, 6.986, 15.593], [7.854, 6.205, 11.66], [2.45, 4.68, 5.592], [6.457, 4.384, 7.824], [3.416, 8.642, 6.056], [3.221, 0.674, 7.235], [8.047, 5.964, 9.12], [1.993, 8.897, 6.852], [6.089, 3.212, 6.772], [2.037, 1.371, 15.7], [8.752, 9.887, 7.117], [2.376, 6.126, 6.286], [6.188, 8.374, 7.607], [5.011, 3.895, 5.769], [3.731, 1.724, 9.701], [0.889, 5.06, 11.208], [3.375, 0.747, 11.006], [9.232, 0.253, 5.818], [8.918, 6.593, 10.459], [1.461, 7.142, 13.462], [0.744, 7.982, 7.378], [3.233, 3.182, 7.588], [9.786, 8.64, 7.29], [1.096, 7.559, 8.909], [7.53, 5.58, 7.611], [8.826, 3.444, 6.396], [0.48, 1.343, 7.435], [0.002, 1.269, 5.875], [3.533, 9.895, 5.026], [10.065, 5.431, 10.379], [3.462, 3.5, 5.988], [7.404, 2.807, 5.925], [4.726, 8.61, 6.989], [8.807, 0.345, 8.436], [3.287, 2.171, 5.081], [5.626, 6.452, 13.785], [3.953, 1.818, 8.136], [1.932, 0.102, 11.057], [2.821, 0.724, 5.628], [0.819, 6.733, 14.937], [9.991, 2.781, 5.468], [4.054, 3.884, 17.069], [9.069, 2.975, 7.938], [4.553, 6.548, 12.573], [6.768, 6.92, 7.189], [9.789, 1.638, 8.495], [0.836, 6.633, 6.448], [5.244, 3.821, 15.905], [7.237, 9.408, 6.943], [4.525, 10.093, 10.77], [10.213, 1.781, 10.022], [0.866, 3.483, 11.585], [3.229, 7.18, 5.375], [1.272, 0.677, 5.114], [9.466, 8.076, 10.622], [6.117, 5.194, 15.901], [5.991, 8.509, 9.22], [1.128, 5.277, 19.295], [9.046, 5.376, 19.278], [1.049, 1.917, 19.078], [10.211, 5.331, 22.925], [2.154, 5.337, 22.964], [7.722, 3.588, 21.156], [2.45, 1.713, 17.603], [1.006, 0.081, 22.545], [9.563, 8.539, 15.936], [10.249, 3.58, 20.968], [2.155, 8.83, 22.964], [8.004, 1.344, 15.159], [4.956, 5.343, 22.906], [10.432, 0.207, 18.897], [3.587, 8.835, 21.43], [10.411, 3.602, 18.802], [2.606, 5.377, 17.864], [3.971, 8.771, 19.192], [4.957, 1.842, 22.908], [6.828, 10.431, 17.18], [10.248, 7.082, 20.968], [4.997, 7.087, 20.948], [4.624, 8.929, 15.851], [6.279, 2.941, 16.804], [8.839, 5.338, 21.452], [9.481, 8.773, 19.11], [8.839, 1.838, 21.452], [1.007, 7.083, 22.547], [7.724, 7.09, 21.157], [6.247, 0.091, 22.54], [4.956, 8.84, 22.904], [2.984, 8.773, 17.231], [1.008, 3.582, 22.547], [2.468, 0.083, 21.146], [4.996, 3.586, 20.952], [6.451, 1.781, 18.984], [9.738, 6.259, 17.093], [3.894, 5.254, 19.35], [6.249, 3.589, 22.539], [1.655, 10.209, 18.06], [6.518, 8.822, 19.165], [7.396, 5.34, 22.969], [3.818, 2.018, 19.257], [2.471, 3.586, 21.15], [10.212, 8.839, 22.924], [5.748, 7.368, 15.584], [8.943, 3.565, 17.279], [2.158, 1.832, 22.964], [9.069, 1.842, 19.272], [6.249, 7.09, 22.537], [6.425, 5.165, 18.696], [8.569, 6.191, 14.943], [5.483, 7.134, 18.89], [7.832, 5.289, 17.191], [4.015, 0.318, 17.314], [3.588, 1.835, 21.432], [7.399, 1.842, 22.974], [7.72, 0.092, 21.158], [5.288, 3.419, 18.858], [7.396, 8.842, 22.97], [3.587, 5.338, 21.432], [5.426, 10.496, 18.786], [2.468, 7.085, 21.145], [8.838, 8.841, 21.451], [9.532, 0.402, 17.148], [1.668, 7.258, 17.825], [1.509, 3.703, 17.419], [4.995, 0.088, 20.951], [10.216, 1.832, 22.921], [10.247, 0.079, 20.965], [10.458, 6.904, 18.906], [7.932, 1.684, 17.24], [7.013, 7.245, 17.258], [4.753, 5.216, 11.695], [10.012, 1.272, 12.704], [5.103, 0.736, 14.285], [4.201, 6.854, 17.259], [7.023, 8.54, 14.623], [2.111, 9.235, 15.525], [6.677, 4.248, 11.012], [7.566, 7.051, 13.399], [6.575, 10.352, 15.173], [3.557, 0.094, 15.234], [3.103, 6.968, 13.266], [8.148, 8.934, 17.479], [0.458, 9.305, 11.267], [8.166, 2.06, 13.341], [0.854, 8.576, 13.043], [0.243, 10.43, 14.942]]}, "structure_after_r2SCAN": {"cell_angstrom": [10.5, 10.5, 28.0], "elements": "Si O O O O O Si O O O O O Si Si O Si O O O Si O O O Si O Si Si Si O O Si Si O Si Si Si O O O Si Si O Si O O Si O O O O O Si O Si O O O O Si O Si O Si O O O O O O O O O O O O O O O Hf Hf O O O O O Hf Hf Hf Hf O O O O O O O Hf O Hf Hf O Hf O Hf Hf O O O O O Hf O O O O O O Hf O O O Hf O O Hf Hf O Hf O O Hf O Hf Hf O Hf O O O O O O Hf Hf O O O O O O O Pr Mg Mg Mg O Mg Mg Mg O Pr", "tags": "11011111001111111000010010000111011000100000100000101010101000101110011111122212122121211121221121222221222111211212211212111112221221221112221111111111111111111", "positions_angstrom": [[10.342, 2.293, 11.522], [0.942, 5.841, 12.374], [5.498, 1.942, 7.595], [5.38, 7.636, 11.637], [3.885, 1.525, 12.278], [3.561, 7.78, 9.814], [2.527, 6.711, 9.231], [8.94, 3.071, 11.791], [8.62, 5.064, 6.495], [3.021, 6.167, 7.801], [5.031, 2.983, 14.311], [6.541, 2.166, 12.356], [4.915, 8.489, 10.367], [5.218, 1.761, 13.198], [2.301, 5.453, 10.196], [10.202, 6.697, 15.383], [8.076, 5.893, 11.565], [2.45, 4.68, 5.592], [6.457, 4.384, 7.824], [3.416, 8.642, 6.056], [3.221, 0.674, 7.235], [8.136, 5.893, 9.071], [1.993, 8.897, 6.852], [6.089, 3.212, 6.772], [2.424, 1.02, 15.482], [8.752, 9.887, 7.117], [2.376, 6.126, 6.286], [6.188, 8.374, 7.607], [5.011, 3.895, 5.769], [3.805, 1.644, 9.697], [1.034, 4.92, 11.076], [3.466, 0.621, 10.963], [9.232, 0.253, 5.818], [9.081, 6.394, 10.379], [1.736, 6.928, 13.291], [0.744, 7.982, 7.378], [3.233, 3.182, 7.588], [9.786, 8.64, 7.29], [1.158, 7.589, 8.92], [7.53, 5.58, 7.611], [8.826, 3.444, 6.396], [0.48, 1.343, 7.435], [0.002, 1.269, 5.875], [3.533, 9.895, 5.026], [10.235, 5.243, 10.17], [3.462, 3.5, 5.988], [7.404, 2.807, 5.925], [4.726, 8.61, 6.989], [8.807, 0.345, 8.436], [3.287, 2.171, 5.081], [5.885, 6.126, 13.595], [3.953, 1.818, 8.136], [2.036, -0.046, 10.93], [2.821, 0.724, 5.628], [1.194, 6.455, 14.769], [9.991, 2.781, 5.468], [4.475, 3.552, 16.852], [9.069, 2.975, 7.938], [4.814, 6.288, 12.389], [6.768, 6.92, 7.189], [9.789, 1.638, 8.495], [0.836, 6.633, 6.448], [5.662, 3.477, 15.7], [7.237, 9.408, 6.943], [4.655, 10.002, 10.805], [10.3, 1.734, 9.983], [1.092, 3.357, 11.486], [3.229, 7.18, 5.375], [1.272, 0.677, 5.114], [9.588, 7.877, 10.615], [6.576, 4.816, 15.662], [6.063, 8.484, 9.208], [1.565, 4.907, 19.05], [9.499, 5.006, 19.028], [1.482, 1.553, 18.838], [10.679, 4.954, 22.676], [2.622, 4.959, 22.715], [8.19, 3.211, 20.907], [2.877, 1.354, 17.371], [1.474, -0.296, 22.296], [9.914, 8.249, 15.678], [10.717, 3.203, 20.719], [2.623, 8.453, 22.716], [8.316, 0.99, 14.953], [5.424, 4.965, 22.657], [10.857, -0.153, 18.638], [4.055, 8.458, 21.181], [10.849, 3.235, 18.548], [3.03, 5.019, 17.629], [4.407, 8.4, 18.937], [5.425, 1.465, 22.659], [7.255, 10.058, 16.971], [10.716, 6.705, 20.719], [5.465, 6.71, 20.699], [5.006, 8.588, 15.607], [6.648, 2.532, 16.578], [9.307, 4.961, 21.203], [9.915, 8.413, 18.859], [9.307, 1.461, 21.203], [1.475, 6.706, 22.298], [8.192, 6.713, 20.908], [6.715, -0.287, 22.291], [5.424, 8.462, 22.655], [3.377, 8.422, 16.982], [1.476, 3.205, 22.298], [2.936, -0.295, 20.898], [5.464, 3.208, 20.703], [6.896, 1.411, 18.76], [10.131, 5.974, 16.876], [4.336, 4.906, 19.106], [6.717, 3.212, 22.29], [2.093, 9.843, 17.85], [6.942, 8.45, 18.944], [7.864, 4.963, 22.72], [4.262, 1.649, 19.013], [2.939, 3.208, 20.901], [10.68, 8.461, 22.675], [6.106, 7.008, 15.384], [9.354, 3.211, 17.031], [2.626, 1.454, 22.715], [9.507, 1.469, 19.029], [6.717, 6.713, 22.288], [6.857, 4.791, 18.46], [8.965, 5.86, 14.739], [5.906, 6.763, 18.646], [8.275, 4.947, 16.972], [4.438, -0.032, 17.066], [4.056, 1.458, 21.184], [7.867, 1.464, 22.725], [8.188, -0.286, 20.909], [5.729, 3.046, 18.62], [7.864, 8.464, 22.721], [4.055, 4.96, 21.183], [5.853, 10.126, 18.546], [2.936, 6.708, 20.896], [9.306, 8.464, 21.202], [9.992, 0.109, 16.872], [2.094, 6.899, 17.596], [1.926, 3.346, 17.172], [5.463, -0.289, 20.702], [10.684, 1.455, 22.672], [10.715, -0.299, 20.716], [10.906, 6.546, 18.672], [8.339, 1.332, 17.016], [7.41, 6.884, 17.036], [5.006, 5.018, 11.436], [10.29, 1.1, 12.632], [5.446, 0.413, 14.044], [4.615, 6.488, 17.0], [7.371, 8.196, 14.427], [2.473, 8.891, 15.303], [6.927, 3.993, 10.86], [7.929, 6.728, 13.265], [6.893, 9.998, 14.981], [3.91, -0.27, 14.979], [3.336, 6.64, 13.042], [8.546, 8.556, 17.252], [0.669, 9.039, 11.096], [8.375, 1.77, 13.193], [1.162, 8.388, 12.892], [0.598, 10.17, 14.711]]}, "notes_on_the_results": {"known_limit": "Where our DFT code holds a lanthanide's 4f shell in the core, it uses pslibrary's PAW files with an added f projector. That projector was set by agreement with VASP, so a repeat in VASP isn't wholly independent. "}, "run_times": ["melt and quench of 2 cells with the learned potential PET-MAD, 64 runs (161 atoms): 2,188 to 4,863 s each on 4 vCPUs (AMD EPYC, Intel Xeon).", "r²SCAN relaxation in our DFT code, 128 runs (161 atoms): 121 to 919 s each on 16 vCPUs (AMD EPYC, Intel Xeon).", "HSE06 single point in our DFT code, 4 runs (161 atoms): 596 to 662 s each on 16 vCPUs (AMD EPYC)."]}